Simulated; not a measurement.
{"formula": "Au3GaAl", "space_group": "Pmmn", "property": "plasma frequency and Fermi velocity", "method": {"name": "r²SCAN", "program": "The DFT code and BoltzTraP2 26.3.1", "known_error": "In our tests on 28 metals, its plasma frequencies missed the measured ones by 13% in the median and were mostly too high, most of all in the magnets Fe and FeSn, at 1.7 and 2.6 times the measured."}, "notes": ["BoltzTraP2 interpolated the bands from 1332 irreducible k-points. The sums over the Fermi surface are at 300 K, without spin–orbit coupling. The plasma frequency is Drude's, unscreened. All electrons are taken to have one mean free path λ, which isn't calculated. Correlations that make electrons heavier are left out."], "values": {"plasma_frequency_eV": 6.31, "rms_fermi_velocity_1e5_m_per_s": 10.7, "resistivity_times_mean_free_path_1e-16_ohm_m2": 13.8, "lowest_plasma_frequency_eV": 5.48, "highest_plasma_frequency_eV": 7.22, "resistivity_times_mean_free_path_along_best_axis_1e-16_ohm_m2": 11.2, "resistivity_times_mean_free_path_along_worst_axis_1e-16_ohm_m2": 17.8}, "structure": {"origin_choice": 2, "cell": {"a": 4.126, "b": 5.478, "c": 7.897}, "sites": [["Au", "2a", 0.25, 0.25, 0.0838], ["Au", "4e", 0.25, 0.0004, 0.7013], ["Ga", "2b", 0.25, 0.75, 0.1278], ["Al", "2a", 0.25, 0.25, 0.4269]], "relaxed_in": "r²SCAN", "starting_structure": "a calculated one from the Alexandria database"}, "ground_state": {"method": "r²SCAN", "program": "dft", "energy_above_hull_meV_per_atom": 56, "magnetic_order": "none"}, "notes_on_the_results": {"notes": ["The plasma frequency is 7.22 eV along a, 6.11 along b and 5.48 along c, with a root mean square of 6.31. On their own k-mesh, these sums have 0.24 states per eV and atom at the Fermi level.", "The resistivity times λ is 11.2 × 10⁻¹⁶ Ω m² along a, 13.9 along b and 17.8 along c, with a harmonic mean of 13.8."]}, "run_times": {"this_property": ["r²SCAN single point with band energies, 8 runs (10 atoms, 240 k-points): from 9 s (bands at 210 k-points) to 19 s (bands at 320 k-points) on 16 vCPUs (AMD EPYC), summing to 1.9 min.", "BoltzTraP2, band interpolation and Boltzmann transport, 4 runs (10 atoms, 6 bands): from 11 s (507 irreducible k-points) to 28 s (1,332 irreducible k-points) on 4 vCPUs (AMD EPYC), summing to 71 s.", "Together these used 36 vCPU-minutes."]}}